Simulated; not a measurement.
{"formula": "NaBa6", "space_group": "P-1", "property": "Bader charges", "method": {"name": "r²SCAN, with Bader's analysis of the density", "program": "our DFT code", "known_error": "In our tests on over 100 crystals, our DFT code's and VASP's mean charges of an element differed by 0.01 e in the median, and by about 0.3 e at most, in perchlorates, where our DFT code's match a calculation with all the electrons."}, "notes": ["Sites are numbered by element in the order of the structure's list, and are given only where an element's atoms differ by 0.05 e or more.", "A Bader charge is not an oxidation state: in a salt it's usually smaller, and in an alloy it also counts how the atoms share the space.", "Our own script averages the atoms' charges, and gives any maximum of the density on a bond between two like atoms of a non-metal or metalloid to those atoms."], "caution": "Some of these results are doubtful; see the notes after them.", "values": {"mean_charges_e": null}, "structure": {"cell": {"a": 4.442, "b": 10.719, "c": 10.868, "alpha": 116.4, "beta": 100.96, "gamma": 95.59}, "sites": [["Na", "1a", 0, 0, 0], ["Ba", "2i", 0.1534, 0.5804, 0.8563], ["Ba", "2i", 0.2301, 0.1348, 0.7233], ["Ba", "2i", 0.4849, 0.7187, 0.5628]], "relaxed_in": "r²SCAN", "starting_structure": "a calculated one from the Alexandria database"}, "ground_state": {"method": "r²SCAN", "program": "our DFT code", "energy_above_hull_meV_per_atom": 20, "magnetic_order": "ferromagnetic", "kind_of_order_is_decided_in_this_method": false}, "notes_on_the_results": {"notes": ["A run for this analysis departs from the ground state's: a moment differs by 0.73 μB. So one of the two isn't converged, or they are in different states. For that reason its figures, which follow, don't count as the crystal's values.", "Bader charges, in e, as each element's mean: Na +0.25 and Ba −0.03.", "The density has maxima away from the nuclei, whose 0.09 electrons per formula unit belong to no atom.", "Where an element's atoms differ, their charges by site are: Ba1 +0.04, Ba2 −0.14 and Ba3 +0.03.", "The atoms' regions have mean volumes, in Å³, of: Na 31.6 and Ba 68.6.", "The remaining notes are on the crystal's structure and ground state.", "The crystal's relaxation began in space group R-3 with 7 atoms in the primitive cell, and didn't keep that symmetry.", "The magnetic order is undecided, since a rougher run with opposed spins, which are slight within the atomic spheres, ended near or below parallel spins and wasn't followed up. DFT often gives a metal weak moments that the real one lacks, so this one's may not be real."]}, "run_times": {"this_property": ["Our DFT code, r²SCAN single point with Bader charges, 2 runs (7 atoms, 256 k-points, spin-polarised): 8.3 to 30 min each on 16 vCPUs (Intel Xeon)."]}}